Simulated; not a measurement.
{"formula": "La3Cu3Bi4", "space_group": "I-43d", "property": "point defect", "of": {"defect": "V on Cu's site"}, "method": {"name": "r²SCAN+rVV10 supercell at one k-point, searched from several starting structures in PBEsol, corrected for its size, and set against HSE06's band edges", "program": "VASP 6.6.1, with our DFT code for the band edges and the permittivity, and pydefect 0.10.1 for the correction", "known_error": "Twenty-nine levels of Ti to Cu, nearly all in tetrahedral semiconductors, were 0.2 eV from measured ones on average, but both in gaps of over 3.5 eV were 0.8 too high; formation energies were 0.5 eV off for Schottky and Frenkel pairs, nearly all in halides, and a like calculation of neutral oxygen vacancies was 0.8 eV off."}, "notes": ["Charges from +4 to −2 were calculated, in a supercell of 60 atoms whose images lie 10.0 Å apart. There, at one mean-value k-point, away from Γ, VASP relaxed 38 defect structures with PBEsol, and then, with r²SCAN+rVV10, the best at each charge that the defect held. A relaxation stops, often at its first step in the second functional, once it is predicted to gain under 4 meV more in the first or 8 meV in the second, and that gain is counted. One that runs out of steps may have up to 50 meV left. The size correction (after Kumagai and Oba) uses a static permittivity of 28, from our DFT code's perturbation theory with r²SCAN. That functional gives this crystal a direct gap of only 0.49 eV, so the permittivity is a rough one, from a coarse k-mesh that avoids the points of high symmetry.", "The remaining notes are on the crystal's structure and ground state.", "The ground state's band edges weren't searched for again with spin–orbit coupling, so its gap with that may be too wide. The ground state's two gaps alone don't show whether spin–orbit coupling has inverted the bands.", "With spin–orbit coupling a gap in r²SCAN+rVV10 is usually too narrow, unless the bands are inverted, so it needn't be nearer the real one than the gap without."], "caution": "Some of these results are doubtful; see the notes after them.", "values": {"host_band_gap_eV": 0.54, "stable_charges": [0, -1], "further_charges_may_be_stable": true, "transition_levels": [{"charges": "0/-1", "above_valence_band_eV": 0.17, "below_conduction_band_eV": 0.37}], "formation_energy_with_fermi_level_at_valence_band_top_eV": {"0": 1.67, "-1": 1.84, "-2": 2.87}, "formation_energy_with_fermi_level_in_mid_gap_eV": 1.57, "growth_for_these_energies": {"favours_the_defect": "most", "chemical_potentials_from_elements_at_0_K_eV": {"V": -0.05, "Cu": 0.0}, "in_equilibrium_with": ["the phases into which the crystal would decompose, in its place", "elemental Cu", "solid LaBi₂ from our own calculations", "solid LaBi from the Materials Project", "solid V₂Bi from our own calculations"]}, "unpaired_electrons": {"0": 4, "-1": 5}}, "structure": {"cell": {"a": 10.024}, "sites": [["La", "12a", 0.375, 0, 0.25], ["Cu", "12b", 0.875, 0, 0.25], ["Bi", "16c", 0.0805, 0.0805, 0.0805]], "relaxed_in": "r²SCAN+rVV10", "starting_structure": "a calculated one from the Materials Project"}, "ground_state": {"method": "r²SCAN+rVV10", "program": "our DFT code", "energy_above_hull_meV_per_atom": 8, "magnetic_order": "none"}, "notes_on_the_results": {"notes": ["Aligned by the mean electrostatic potential, HSE06's valence-band top lies 0.10 eV below r²SCAN+rVV10's, and its conduction-band bottom level with r²SCAN+rVV10's, whose gap is 0.43 eV with the supercell's settings. These values leave out spin–orbit coupling, which narrows the ground state's gap by 0.21 eV. Unless it is said below, a deep level stays put while those edges move, so its depth changes by that edge's shift.", "At a charge of 0 the hole has a wide orbital made of the band's own states, so that hole's energy is counted from the valence-band top, and moves with it from r²SCAN to HSE06.", "At a charge of 0, with four unpaired electrons and 77% of the atoms' spin on one V, it has 4 Bi at 2.79 to 2.88 Å and 4 La at 3.12 Å, where Cu had 4 Bi at 2.79 Å and 4 La at 3.07 Å. At a charge of −1, with five unpaired electrons and 73% of the atoms' spin on one V, it has 4 Bi at 2.86 Å and 4 La at 3.08 Å, where Cu had 4 Bi at 2.79 Å and 4 La at 3.07 Å.", "These energies put the crystal 8 meV per atom above its competing phases of other formulas, which is within the functional's error, so it is taken as level with them, which narrows the chemical potentials' range or fixes them.", "The following capture's numbers are only for information, and aren't settled, since a carrier has a wide orbital, which so small a cell confines. At a charge of 0 the defect can capture an electron from the conduction-band bottom, which frees 0.37 eV. The atoms then move, by 2.1 amu^½ Å in mass-weighted distance, and give 0.08 eV to phonons, so the emission peaks at 0.28 eV. They relax too little within the cell for the phonons' energy to be told from noise, but by a classical estimate the band is 0.15 eV wide at half its height at 300 K. As it came, that energy is 16 meV, for a Huang–Rhys factor of 5.3, which is only for information. The two states' parabolas cross 0.24 eV up, which is the classical barrier to capture without light. Any error in HSE06's gap passes into these energies.", "Where V has a partly filled d or f shell, its levels are less sure, since r²SCAN misplaces such a shell. Much of the conduction-band bottom lies on La, whose 4f levels r²SCAN+rVV10 misplaces, so the defect's levels are less sure than usual. At a charge of +1 the defect misses being stable only because an empty level with a wide orbital is taken to move with the valence-band top. If that level is really the defect's own, the defect may turn positive in the gap after all.", "With the Fermi level at the valence-band top, the formation energy is 3.24 eV at a charge of +4, 1.89 eV at +2 and 1.71 eV at +1. By these runs those charges are never stable, and in a larger cell the defect may not keep them.", "At a charge of −2, where it isn't stable, the last carriers may be the band's own, which only so small a cell holds near the defect. Only the nearest neighbours are listed, so longer bonds may be left out.", "The remaining notes are on the crystal's structure and ground state.", "In r²SCAN+rVV10, a gap as narrow as this crystal's is often half the real one, or less."]}, "run_times": {"this_property": ["Our DFT code, r²SCAN single point, 2 runs (20 atoms): 20 s (3×3×3 k-mesh) and 39 s (5×5×5 k-mesh) on 4 vCPUs (AMD EPYC).", "Our DFT code, r²SCAN single point with band energies (20 atoms, 4×4×4 k-mesh, bands at 20 k-points): 22 s on 16 vCPUs (AMD EPYC).", "Our DFT code, r²SCAN single point with band energies, 2 runs (20 atoms): 52 s (4×4×4 k-mesh, bands at 9 k-points) and 57 s (32 k-points, bands at 4 k-points) on 4 vCPUs.", "Our DFT code, HSE06 single point with band energies (20 atoms, 3×3×3 k-mesh, bands at 1 k-point): 3.3 min on 16 vCPUs (AMD EPYC).", "Our DFT code, r²SCAN DFPT permittivity and Born charges with their ground state (20 atoms, 3×3×3 k-mesh): 76 s on one H100 GPU.", "Our DFT code, r²SCAN DFPT Γ-point phonons with their ground state (20 atoms, 3×3×3 k-mesh): 2.3 min on one H100 GPU.", "pydefect, finite-size charge corrections, 41 runs: 2 to 3 s each on 4 vCPUs (AMD EPYC), summing to 1.7 min.", "Its runs, timed or not, include those on the perfect crystal, and any on an element, but not those behind its hull of competing phases."]}}